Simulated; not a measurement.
{"formula": "PrB3O6", "space_group": "C2/c", "property": "infrared spectrum", "method": {"name": "r²SCAN, from the harmonic vibrations at Γ and the Born charges", "program": "our DFT code", "known_error": "In our tests of r²SCAN on 200 measured infrared and Raman lines of 41 crystals, half of the frequencies were within 1.6% and nine in ten within 7%, soft ones worst, but no intensity was compared with a measurement; none of those tests used our PAW files with 4f in the core."}, "notes": ["By symmetry, the optical modes are 14Ag + 16Bg, seen in Raman spectra alone; and 13Au + 14Bu, seen in infrared spectra alone.", "Only a few kinds of bond are examined in naming a mode's motion, so it may also stretch others.", "The lines are at their harmonic, transverse frequencies. Stability away from Γ wasn't calculated. Intensities are areas, averaged over directions and for a mole of the formula as it's written. A relative one has the largest as 100, and is null where symmetry forbids the line. Brackets give the direction of the field that is absorbed. Only the main shares of the kinetic energy are given.", "The remaining notes are on the crystal's structure and ground state.", "Pr is calculated as trivalent, with its 4f electrons held in the core, so their moment and levels are left out. Its PAW file is pslibrary's, regenerated with an added f projector that was set by agreement with VASP.", "Pr's filled 4f level can really lie above the anions' bands, and narrow the gap greatly.", "The gap in r²SCAN is usually too narrow, unless a real 4f level lies inside it."], "structure": {"cell": {"a": 9.852, "b": 8.141, "c": 6.421, "beta": 126.71}, "sites": [["Pr", "4e", 0, 0.1981, 0.25], ["B", "4e", 0, 0.7787, 0.25], ["B", "8f", 0.2257, 0.4319, 0.0826], ["O", "8f", 0.1025, 0.3122, 0.9915], ["O", "8f", 0.1058, 0.1128, 0.7135], ["O", "8f", 0.2009, 0.414, 0.4998]], "relaxed_in": "r²SCAN", "starting_structure": "a measured one from the Crystallography Open Database"}, "values": {"infrared_active_lines": 27, "strongest_line_cm-1": 1415, "its_intensity_km_per_mol": 2474, "total_intensity_km_per_mol": 10104, "highest_polar_longitudinal_frequency_cm-1": 1566, "lines": [{"frequency_cm-1": 109, "symmetry": "Bg", "relative_intensity": null, "raman_active": true, "kinetic_energy": "Pr 78%, O 19%"}, {"frequency_cm-1": 115, "symmetry": "Ag", "relative_intensity": null, "raman_active": true, "kinetic_energy": "Pr 86%"}, {"frequency_cm-1": 138, "symmetry": "Bg", "relative_intensity": null, "raman_active": true, "kinetic_energy": "O 57%, Pr 34%"}, {"frequency_cm-1": 150, "symmetry": "Bu (⊥ b)", "relative_intensity": 2, "raman_active": false, "kinetic_energy": "O 61%, Pr 29%"}, {"frequency_cm-1": 156, "symmetry": "Bg", "relative_intensity": null, "raman_active": true, "kinetic_energy": "O 74%, Pr 23%"}, {"frequency_cm-1": 169, "symmetry": "Ag", "relative_intensity": null, "raman_active": true, "kinetic_energy": "O 93%"}, {"frequency_cm-1": 172, "symmetry": "Au (∥ b)", "relative_intensity": 1, "raman_active": false, "kinetic_energy": "O 83%"}, {"frequency_cm-1": 178, "symmetry": "Bg", "relative_intensity": null, "raman_active": true, "kinetic_energy": "O 53%, Pr 41%"}, {"frequency_cm-1": 188, "symmetry": "Bu (⊥ b)", "relative_intensity": 11, "raman_active": false, "kinetic_energy": "O 46%, Pr 44%"}, {"frequency_cm-1": 203, "symmetry": "Au (∥ b)", "relative_intensity": 10, "raman_active": false, "kinetic_energy": "O 51%, Pr 40%"}, {"frequency_cm-1": 208, "symmetry": "Ag", "relative_intensity": null, "raman_active": true, "kinetic_energy": "O 87%"}, {"frequency_cm-1": 215, "symmetry": "Bu (⊥ b)", "relative_intensity": 0, "raman_active": false, "kinetic_energy": "O 87%"}, {"frequency_cm-1": 215, "symmetry": "Bg", "relative_intensity": null, "raman_active": true, "kinetic_energy": "O 78%"}, {"frequency_cm-1": 244, "symmetry": "Bu (⊥ b)", "relative_intensity": 7, "raman_active": false, "kinetic_energy": "O 78%, Pr 16%"}, {"frequency_cm-1": 254, "symmetry": "Bg", "relative_intensity": null, "raman_active": true, "kinetic_energy": "O 79%"}, {"frequency_cm-1": 262, "symmetry": "Ag", "relative_intensity": null, "raman_active": true, "kinetic_energy": "O 81%"}, {"frequency_cm-1": 305, "symmetry": "Bu (⊥ b)", "relative_intensity": 1, "raman_active": false, "kinetic_energy": "O 91%"}, {"frequency_cm-1": 308, "symmetry": "Au (∥ b)", "relative_intensity": 1, "raman_active": false, "kinetic_energy": "O 97%"}, {"frequency_cm-1": 343, "symmetry": "Au (∥ b)", "relative_intensity": 0, "raman_active": false, "kinetic_energy": "O 87%"}, {"frequency_cm-1": 360, "symmetry": "Ag", "relative_intensity": null, "raman_active": true, "kinetic_energy": "O 81%, B 18%"}, {"frequency_cm-1": 366, "symmetry": "Bg", "relative_intensity": null, "raman_active": true, "kinetic_energy": "O 88%"}, {"frequency_cm-1": 377, "symmetry": "Au (∥ b)", "relative_intensity": 0, "raman_active": false, "kinetic_energy": "O 85%"}, {"frequency_cm-1": 453, "symmetry": "Bg", "relative_intensity": null, "raman_active": true, "kinetic_energy": "O 62%, B 37%"}, {"frequency_cm-1": 497, "symmetry": "Bu (⊥ b)", "relative_intensity": 0, "raman_active": false, "kinetic_energy": "O 92%"}, {"frequency_cm-1": 523, "symmetry": "Ag", "relative_intensity": null, "raman_active": true, "kinetic_energy": "O 66%, B 34%"}, {"frequency_cm-1": 523, "symmetry": "Bu (⊥ b)", "relative_intensity": 11, "raman_active": false, "kinetic_energy": "O 81%, B 19%"}, {"frequency_cm-1": 527, "symmetry": "Ag", "relative_intensity": null, "raman_active": true, "kinetic_energy": "O 85%"}, {"frequency_cm-1": 543, "symmetry": "Bg", "relative_intensity": null, "raman_active": true, "kinetic_energy": "O 80%, B 20%"}, {"frequency_cm-1": 552, "symmetry": "Ag", "relative_intensity": null, "raman_active": true, "kinetic_energy": "O 73%, B 27%"}, {"frequency_cm-1": 582, "symmetry": "Au (∥ b)", "relative_intensity": 2, "raman_active": false, "kinetic_energy": "O 79%, B 21%"}, {"frequency_cm-1": 613, "symmetry": "Au (∥ b)", "relative_intensity": 0, "raman_active": false, "kinetic_energy": "O 93%"}, {"frequency_cm-1": 615, "symmetry": "Bu (⊥ b)", "relative_intensity": 10, "raman_active": false, "kinetic_energy": "O 68%, B 31%"}, {"frequency_cm-1": 631, "symmetry": "Ag", "relative_intensity": null, "raman_active": true, "kinetic_energy": "O 74%, B 26%"}, {"frequency_cm-1": 667, "symmetry": "Bg", "relative_intensity": null, "raman_active": true, "kinetic_energy": "O 64%, B 36%"}, {"frequency_cm-1": 673, "symmetry": "Bu (⊥ b)", "relative_intensity": 7, "raman_active": false, "kinetic_energy": "B 76%, O 24%"}, {"frequency_cm-1": 753, "symmetry": "Au (∥ b)", "relative_intensity": 1, "raman_active": false, "kinetic_energy": "B 55%, O 45%"}, {"frequency_cm-1": 755, "symmetry": "Ag", "relative_intensity": null, "raman_active": true, "kinetic_energy": "O 57%, B 43%"}, {"frequency_cm-1": 766, "symmetry": "Bg", "relative_intensity": null, "raman_active": true, "kinetic_energy": "B 51%, O 49%"}, {"frequency_cm-1": 771, "symmetry": "Au (∥ b)", "relative_intensity": 5, "raman_active": false, "kinetic_energy": "O 63%, B 37%"}, {"frequency_cm-1": 808, "symmetry": "Au (∥ b)", "relative_intensity": 14, "raman_active": false, "kinetic_energy": "B 55%, O 45%"}, {"frequency_cm-1": 810, "symmetry": "Bg", "relative_intensity": null, "raman_active": true, "kinetic_energy": "B 61%, O 39%"}, {"frequency_cm-1": 873, "symmetry": "Bu (⊥ b)", "relative_intensity": 47, "raman_active": false, "kinetic_energy": "B 65%, O 34%", "motion": "stretches B–O"}, {"frequency_cm-1": 915, "symmetry": "Bg", "relative_intensity": null, "raman_active": true, "kinetic_energy": "B 51%, O 49%", "motion": "stretches B–O"}, {"frequency_cm-1": 917, "symmetry": "Ag", "relative_intensity": null, "raman_active": true, "kinetic_energy": "B 56%, O 44%", "motion": "stretches B–O"}, {"frequency_cm-1": 951, "symmetry": "Bu (⊥ b)", "relative_intensity": 39, "raman_active": false, "kinetic_energy": "O 62%, B 38%", "motion": "stretches B–O"}, {"frequency_cm-1": 1039, "symmetry": "Au (∥ b)", "relative_intensity": 40, "raman_active": false, "kinetic_energy": "O 65%, B 35%", "motion": "stretches B–O"}, {"frequency_cm-1": 1081, "symmetry": "Ag", "relative_intensity": null, "raman_active": true, "kinetic_energy": "O 95%", "motion": "stretches B–O"}, {"frequency_cm-1": 1094, "symmetry": "Bu (⊥ b)", "relative_intensity": 13, "raman_active": false, "kinetic_energy": "B 59%, O 41%", "motion": "stretches B–O"}, {"frequency_cm-1": 1094, "symmetry": "Bg", "relative_intensity": null, "raman_active": true, "kinetic_energy": "B 54%, O 46%", "motion": "stretches B–O"}, {"frequency_cm-1": 1159, "symmetry": "Bu (⊥ b)", "relative_intensity": 71, "raman_active": false, "kinetic_energy": "B 64%, O 36%", "motion": "stretches B–O"}, {"frequency_cm-1": 1179, "symmetry": "Ag", "relative_intensity": null, "raman_active": true, "kinetic_energy": "B 79%, O 21%", "motion": "stretches B–O"}, {"frequency_cm-1": 1200, "symmetry": "Bg", "relative_intensity": null, "raman_active": true, "kinetic_energy": "B 65%, O 35%", "motion": "stretches B–O"}, {"frequency_cm-1": 1288, "symmetry": "Au (∥ b)", "relative_intensity": 0, "raman_active": false, "kinetic_energy": "B 56%, O 44%", "motion": "stretches B–O"}, {"frequency_cm-1": 1398, "symmetry": "Bu (⊥ b)", "relative_intensity": 11, "raman_active": false, "kinetic_energy": "B 72%, O 28%", "motion": "stretches B–O"}, {"frequency_cm-1": 1415, "symmetry": "Au (∥ b)", "relative_intensity": 100, "raman_active": false, "kinetic_energy": "B 71%, O 29%", "motion": "stretches B–O"}, {"frequency_cm-1": 1428, "symmetry": "Ag", "relative_intensity": null, "raman_active": true, "kinetic_energy": "B 69%, O 31%", "motion": "stretches B–O"}, {"frequency_cm-1": 1436, "symmetry": "Bg", "relative_intensity": null, "raman_active": true, "kinetic_energy": "B 72%, O 28%", "motion": "stretches B–O"}]}, "ground_state": {"method": "r²SCAN", "program": "our DFT code", "energy_above_hull_meV_per_atom": 0, "magnetic_order_without_4f_moments": "none"}, "notes_on_the_results": {"notes": ["The Born charges, as means over directions and each element's atoms, are 4.03 for Pr, 2.43 for B and −1.88 for O. A line's dipole needn't follow from the mean Born charges, since their principal values run from 0.95 to 3.27 for B and from −2.93 to −1.02 for O."]}, "run_times": {"this_property": ["Our DFT code, r²SCAN DFPT Γ-point phonons, permittivity and Born charges with their ground state (20 atoms, 48 k-points): 7.2 min on 16 vCPUs (Intel Xeon)."]}}